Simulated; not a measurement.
{"formula": "LaPd4Al6", "space_group": "P-6m2", "property": "electric field gradients and quadrupole couplings", "method": {"name": "r²SCAN", "program": "our DFT code", "known_error": "In our tests on 74 crystals, 83 quadrupole couplings of various elements lay typically 10% from the measured ones, and within 25% four times in five, though small ones can be far off."}, "notes": ["The gradients are for atoms at rest. Vzz is the tensor's principal value of largest size. A coupling is the size of eQVzz/h, for the isotope's tabulated quadrupole moment Q (Stone, IAEA, INDC(NDS)-0833, 2021). A site's number counts its element's sites in the structure's order."], "caution": "Some of these results are doubtful; see the notes after them.", "values": {"sites": {"La": {"Vzz_1e21_V_per_m2": -9.16, "asymmetry": 0.0, "isotope": "139La", "quadrupole_coupling_size_MHz": 45.6, "highest_NQR_line_MHz": 9.77}, "Pd1": {"Vzz_1e21_V_per_m2": -6.89, "asymmetry": 0.0, "isotope": "105Pd", "quadrupole_coupling_size_MHz": 110, "highest_NQR_line_MHz": 33.0}, "Pd2": {"Vzz_1e21_V_per_m2": -3.29, "asymmetry": 0.67, "isotope": "105Pd", "quadrupole_coupling_size_MHz": 52.6, "highest_NQR_line_MHz": 14.7}, "Al1": {"Vzz_1e21_V_per_m2": -0.49, "asymmetry": 0.91, "Vzz_axis": "along c", "isotope": "27Al", "quadrupole_coupling_size_MHz": 1.75, "highest_NQR_line_MHz": 0.47}, "Al2": {"Vzz_1e21_V_per_m2": -0.87, "asymmetry": 0.16, "Vzz_axis": "at right angles to c", "isotope": "27Al", "quadrupole_coupling_size_MHz": 3.1, "highest_NQR_line_MHz": 0.924}}}, "structure": {"cell": {"a": 7.253, "c": 4.124}, "sites": [["La", "1a", 0, 0, 0], ["Pd", "1c", "1/3", "2/3", 0], ["Pd", "3k", 0.797, 0.203, 0.5], ["Al", "3j", 0.5346, 0.4654, 0], ["Al", "3k", 0.2035, 0.7965, 0.5]], "relaxed_in": "r²SCAN", "starting_structure": "a calculated one from the Alexandria database"}, "ground_state": {"method": "r²SCAN", "program": "our DFT code", "energy_above_hull_meV_per_atom": 29, "magnetic_order": "none"}, "notes_on_the_results": {"notes": ["At Al1, a coarser mesh of k-points changes the gradient by 5%.", "By Löwdin's projections, Al1's p orbital along the axis of Vzz holds 0.75 electrons, and the two across it 0.72 each on average; Al2's p orbital along the axis of Vzz holds 0.76 electrons, and the two across it 0.71 each on average. These counts move charge from anions to cations, so they compare only between sites with like neighbours, and to about 0.03 electron. In our tests an imbalance of under 0.2 electron followed the gradient poorly.", "The gradient at Pd1 and Pd2 is what is left of large parts that cancel. In our repeats of gradients over 0.3 × 10²¹ V/m² that passed our other checks, our DFT code's and VASP's sizes differed by over a quarter at 3 of 36 sites of Pd and 12 of 55 of Pt.", "At La, Pd1 and Pd2, a coarser mesh of k-points may change the gradient by up to a quarter, or by 0.04 × 10²¹ V/m² where it is small.", "Where the asymmetry is near 1, Vzz's sign and axis say little."]}, "run_times": {"this_property": ["Our DFT code, r²SCAN single point with electric field gradients (11 atoms, 1,296 k-points): 13 s on 16 vCPUs (AMD EPYC).", "Our DFT code, r²SCAN single point with electric field gradients (11 atoms, 588 k-points): 21 s on 4 vCPUs (AMD EPYC).", "Our DFT code, r²SCAN single point (11 atoms, 588 k-points): 30 s on 4 vCPUs (AMD EPYC).", "Together these used 6.9 vCPU-minutes."]}}